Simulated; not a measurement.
{"formula": "Pt9Cu3B5", "space_group": "P-62m", "property": "optical response and colour of a metal", "method": {"name": "r²SCAN", "program": "dft", "known_error": "In our tests on 21 metals, its reflectance near 633 nm missed the measured one by 4 percentage points in the median, but by 19 to 28 in copper, TiN and AuAl₂, and in an earlier test by 38 in VN."}, "notes": ["The spectrum is that of independent particles, without local fields or spin–orbit coupling. The free electrons' damping isn't calculated, but taken as 0.1 eV. The transitions between bands are smeared by 0.1 eV, and their lifetimes, which would smooth peaks and dips, are left out.", "A reflectance is a flat surface's at normal incidence, and the colour is that of its mirror reflection in daylight. They and ε are means over polarisations. The film is free-standing and has that mean ε, and the sunlight is AM1.5G. The sphere is far smaller than the wavelength, and a value for a range is a mean over photon energy.", "The lowest plasmon is taken as the first energy at which ε₁ rises through zero with an ε₂ under 2, or under 5 if that zero is sharp. The strongest peak of energy loss can lie far higher. Over 8 eV ε₁ often grazes zero, so the plasmon can be many eV wide, and another zero could have counted. Its energy hasn't been tested against measurement."], "structure": {"cell": {"a": 9.046, "c": 2.95}, "sites": [["Pt", "3f", 0.1769, 0, 0], ["Pt", "6k", 0.1955, 0.7338, 0.5], ["Cu", "3f", 0.4574, 0, 0], ["B", "2c", "1/3", "2/3", 0], ["B", "3g", 0.811, 0, 0.5]], "relaxed_in": "r²SCAN", "starting_structure": "a calculated one from the Materials Project"}, "values": {"unscreened_plasma_energy_of_free_electrons_eV": 3.11, "least_unscreened_plasma_energy_over_polarisations_eV": 2.03, "polarisation_of_plasmon_and_onset": "along c", "interband_onset_eV": null, "reflectance_percent": {"450 nm": 47, "550 nm": 53, "633 nm": 60, "650 nm": 61}, "permittivity_at_633_nm": {"ε1": -4.6, "ε2": 22}, "interband_ε2": {"0.5 eV": 39, "0.75 eV": 46, "1 eV": 49, "1.25 eV": 50, "1.5 eV": 29, "2 eV": 20, "3 eV": 11, "5 eV": 8.6}, "plasmonic_quality_−ε1/ε2_at_633_nm": 0.21, "colour_CIELAB": {"L*": 78, "a*": 3, "b*": 8, "C*": 8}, "sunlight_absorbed_by_an_opaque_piece_percent": 41, "daylight_through_a_10_nm_film_percent": 26, "absorption_of_a_small_sphere_in_water_um2_per_um3": {"400 to 700 nm": 17, "700 to 1350 nm": 3.9}, "mean_interband_ε2_from_800_to_2500_nm": 44}, "ground_state": {"method": "r²SCAN", "program": "dft", "energy_above_hull_meV_per_atom": 10, "magnetic_order": "none"}, "notes_on_the_results": {"notes": ["The free electrons' plasma energy is 3.11 eV (2.0 across c and 4.6 along c). The plasmon is given for light polarised along c, where the crystal conducts best. That polarisation's ε₁ first rises through zero at 0.68 eV, but with an ε₂ of 48 that is too damped to count as a plasmon. The lowest zero that is sharp, or has little loss, is the plasmon at 16.38 eV.", "Up to 8 eV, the mean ε₂ of the transitions between bands has a local peak of 52 at 1.1 eV. For light polarised along c, the ε₂ of the transitions between bands is already over 1 at 0.3 eV, the lowest energy that is looked at, so no onset is given. A clear window, in which it stays under 1 just above the plasmon, is looked for only where the plasmon lies under 5 eV.", "At 633 nm, depending on the polarisation, it reflects 59% across c and 61% along c, a contrast of 2 points.", "The absorption of a small sphere of it in water has no strong, clear peak between 0.5 and 5 eV, but rises to 53 μm² per μm³ by 5 eV. The sphere's plasmon needs ε₁ near −3.5 and a small ε₂.", "From 0.38 eV to 0.50 eV the crystal is hyperbolic: ε₁ is negative for one polarisation and positive for another, and in both larger in size than ε₂. The loss matters least at 0.44 eV, where ε is 44 + 39i across c and −79 + 71i along c. Its lower end is set by the positive ε₁, and just beyond it ε is 35 + 37i across c. Its upper end is set by the negative ε₁, and just beyond it ε is −47 + 48i along c."]}, "run_times": {"this_property": ["r²SCAN single point with independent-particle optics (17 atoms, 375 k-points, 112 empty bands): 60 min on 16 vCPUs (AMD EPYC)."]}}